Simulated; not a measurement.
{"title": "Diffusion of Hf through RhSi, by Rh vacancies", "series": ["Guests in RhSi, on the Rh site", "Hf in silicides, on a metal's site"], "method": "Plane-wave PAW DFT in our DFT code, in a neutral periodic cell of the ideal crystal, of fixed size, at 0 K, with no zero-point energy or spin–orbit coupling. The learned potential PET-OMat-S 1.0 proposed starting structures, and gives none of the values. r²SCAN relaxed them with quicker settings: a 2×2×2 k-mesh, a smearing of 0.2 eV, coarser grids, larger cores for a host's late metals, and plane waves that fade out around 390 eV. r²SCAN's energies are single points at those structures, on a 6×6×5 mesh (interpolated from a coarser one) with that cutoff at 450 eV and a search for lower electronic and magnetic states, and are extrapolated from a smearing of 0.1 eV to none. PBEsol, RPBE and optB86b-vdW gave single points on the coarse mesh, with spin only where r²SCAN has moments and with those structures stretched to each one's own lattice, and take r²SCAN's correction for the mesh.", "search": "The potential found 16 forms and tried 74 paths between them. r²SCAN then made 28 relaxations, screened the saddles that could matter by single points, and made 31 climbing-image elastic bands, from bent starts. No saddle's vibrations were calculated. The search allows one vacancy, within 5.2 Å of the guest, and at most one host atom on a wrong site, so it leaves out clusters of vacancies. This is diffusion through the perfect lattice, while in a real film grain boundaries are often much faster.", "definitions": "The migration barrier is the highest saddle of the lowest path found on which the guest can travel without end, over the defect's lowest form. The pair has to travel as a whole, so the vacancy must also get round the guest, or leave it and come back. A binding energy is positive where the two attract. The activation energies are the highest saddle over the lone guest on its site, with and without the cost of making the vacancy, and hold at low temperature while few guests are paired. But where a vacancy costs less than the binding energy, most guests on these sites are paired in equilibrium, so the one with equilibrium vacancies counts from the pair, and equals the migration barrier. Clusters aren't allowed for. A guest that prefers another sort of site has to pay that difference too. A removed host atom goes to a reservoir at either of two limits. Each is where the host meets that pure element (face-centred cubic Rh; diamond-cubic Si) or, if that comes first, where the other element's vacancies cost nothing. Each method has its own limits, which are named as in r²SCAN. These are outer bounds, which ignore antisites, the host's other compounds and any that the guest would form. A relaxation volume is by how much the defect would swell the crystal at a fixed shape (which the bulk modulus also assumes), and directions are on the conventional cell's three axes.", "known_errors": "Against measurements, the main method's activation energies with equilibrium vacancies, taken at a pure element's chemical potential or midway between the two and not at these records' narrower limits, were 51% off on average (2.25 eV, and at worst 101% too high, for Mo in MoSi₂) for 10 cases in TiC, ZrC, NbC, NiAl, MoSi₂, TiSi₂, CoSi₂ and TiN, and 9 were too high. That misses our mark for the values. The other functionals erred alike. The cell's size and the search's limits explain a part. The rest, which wasn't tested, is probably that real samples are off stoichiometry, and diffuse by clusters of defects or along boundaries. So diffusion in a real film may be many decades faster. The barrier wasn't checked apart from the other terms. In tests, a final mesh 1.6 times as dense moved 9 barriers by 0.01 eV on average (0.4% of their size, and 0.03 eV at most), and 21 vacancies' formation energies by 0.03 eV on average (1.4% of their size, and 0.13 eV at most). Cells of twice the size moved 14 barriers by 0.09 eV on average (3.0% of their size, and 0.39 eV at most), and 12 vacancies' formation energies by 0.07 eV on average (2.3% of their size, and 0.29 eV at most). VASP in our DFT code's place moved 7 barriers by 0.01 eV on average (0.3% of their size, and 0.02 eV at most), and 4 vacancies' formation energies by 0.01 eV on average (0.3% of their size, and 0.02 eV at most). The search can miss a lower path or form. Of 53 routes that a test searched again, twice as hard and with other potentials, 4 ended with a saddle or a resting form over 0.1 eV lower, and 2 with one that much higher, by up to 23% of the barrier. Binding energies are less sure in proportion. The denser mesh moved 7 of them by 0.03 eV on average (9% of their size, and 0.06 eV at most), and the larger cells moved 10 by 0.04 eV (10%, and 0.14 eV at most).", "doubts": ["Some of these results are doubtful; see the notes after them."], "host": {"name": "RhSi", "structure": "MnP type", "space_group": "Pnma (62)", "r²SCAN lattice constants, Å": [5.545, 3.092, 6.376], "r²SCAN bulk modulus, GPa": 218, "supercell": "96 sites, at least 11.26 Å from their images", "formation energy, eV per atom": {"r²SCAN": -0.85, "PBEsol": -0.88, "RPBE": -0.79, "optB86b-vdW": -0.78}, "r²SCAN mean Bader charges, e": {"Rh": -0.81, "Si": 0.81}, "r²SCAN chemical potentials, in eV from the pure elements'": {"Rh-rich": {"Rh": 0.0, "Si": -1.69}, "Si-rich": {"Rh": -1.69, "Si": 0.0}}}, "values": {"migration barrier, eV": {"r²SCAN": 2.94, "PBEsol": 2.95, "RPBE": 2.61, "optB86b-vdW": 2.76}, "vacancy's formation energy, eV": {"against pure Rh": {"r²SCAN": 2.96, "PBEsol": 2.87, "RPBE": 2.72, "optB86b-vdW": 2.73}, "Rh-rich": {"r²SCAN": 2.96, "PBEsol": 2.87, "RPBE": 2.72, "optB86b-vdW": 2.73}, "Si-rich": {"r²SCAN": 1.27, "PBEsol": 1.1, "RPBE": 1.14, "optB86b-vdW": 1.16}}, "activation energy with equilibrium vacancies, eV": {"Rh-rich": {"r²SCAN": 5.52, "PBEsol": 5.34, "RPBE": 4.97, "optB86b-vdW": 5.12}, "Si-rich": {"r²SCAN": 3.83, "PBEsol": 3.57, "RPBE": 3.39, "optB86b-vdW": 3.55}}, "binding energy of the lowest pair, eV": {"r²SCAN": 0.38, "PBEsol": 0.48, "RPBE": 0.36, "optB86b-vdW": 0.37}, "activation energy at a fixed concentration of vacancies, eV": {"r²SCAN": 2.56, "PBEsol": 2.47, "RPBE": 2.25, "optB86b-vdW": 2.39}, "r²SCAN binding energy of a pair 4.48 Å apart, partly with the quicker settings, eV": 0.23, "the path's highest hop that moves the guest": {"in which": "the guest moves 3.05 Å", "its top over the lowest pair, eV": {"r²SCAN": 1.88, "PBEsol": 1.9, "RPBE": 1.7, "optB86b-vdW": 1.83}}, "directions": "That barrier is for travel along [0 1 0] or any equivalent. A vacancy that goes further than 5.2 Å from the guest wasn't tried, and might open more directions at that barrier.", "migration barrier within the (0 0 1) plane or any equivalent (an upper bound), eV": {"r²SCAN": 3.13, "PBEsol": 3.16, "RPBE": 2.84, "optB86b-vdW": 2.92}, "migration barrier in all three dimensions (an upper bound), eV": {"r²SCAN": 3.67, "PBEsol": 3.83, "RPBE": 3.43, "optB86b-vdW": 3.6}, "agreement": "r²SCAN, PBEsol, RPBE and optB86b-vdW put the migration barrier from 2.61 to 2.95 eV, a spread of 12% of r²SCAN's value."}, "rates": {"about": "Each is log₁₀ of a rate in s⁻¹, as ν exp(−E/kT) with that functional's energy. ν is 4.2 THz, the frequency in a sine-shaped well of the limiting hop's r²SCAN height, length and mass. That leaves out the entropy and the number of equivalent hops, which can add two or more decades, and an error of 0.1 eV is 0.75 decades at 400 °C.", "one pair's passages over the highest saddle": {"100 °C": {"r²SCAN": -27.1, "PBEsol": -27.2, "RPBE": -22.7, "optB86b-vdW": -24.7}, "400 °C": {"r²SCAN": -9.4, "PBEsol": -9.4, "RPBE": -6.9, "optB86b-vdW": -8.1}, "800 °C": {"r²SCAN": -1.2, "PBEsol": -1.2, "RPBE": 0.3, "optB86b-vdW": -0.4}}}, "the lowest form, in r²SCAN": {"form": "The guest is on a site of Rh, 0.26 Å from its centre. Empty site: Rh (4.3 Å from the guest).", "guest's nearest atoms' distances, Å": {"Si": [2.62, 2.65, 2.67, 2.7, 2.7, 2.73], "Rh": [2.75, 2.78, 2.8, 2.89, 3.01, 3.12]}, "guest's Bader charge, e": 1.65, "guest's Bader volume, Å³": 12.3, "guest's moment, μB": 0.0, "relaxation volume, Å³": 2.9, "atoms around the guest (x y z from it, Å)": "Si -0.98 -1.51 1.90; Si -0.97 1.61 1.87; Si 1.97 -1.64 -0.75; Si -2.01 0.38 -1.77; Si 1.96 1.72 -0.73; Si 1.02 0.05 2.53; Rh 0.06 -1.47 -2.33; Rh 0.05 1.56 -2.31; Rh -2.68 0.08 0.82; Rh 2.79 0.04 0.77; Rh 0.10 -3.00 0.26; Rh 0.09 3.11 0.25"}, "the highest saddle, in r²SCAN": {"on a hop in which": "an atom of Rh moves 2.81 Å", "guest's nearest atoms' distances, Å": {"Si": [2.59, 2.62, 2.63, 2.65, 2.65, 2.72], "Rh": [2.79, 2.81, 2.82, 2.93, 3.19]}, "guest's Bader charge, e": 1.61, "guest's Bader volume, Å³": 12.5, "guest's moment, μB": 0.0, "relaxation volume, Å³": 8.8, "atoms around the guest (x y z from it, Å)": "Si -0.90 1.57 1.85; Si 1.91 1.53 -0.93; Si -1.95 -0.20 -1.75; Si 0.98 -0.25 2.44; Si -1.04 -1.71 1.74; Si 1.83 -1.82 -0.86; Rh -0.02 1.32 -2.46; Rh -2.73 -0.19 0.64; Rh 2.73 -0.17 0.66; Rh -0.04 -1.66 -2.42; Rh 0.02 -3.18 0.17; Rh 1.49 2.91 0.86"}, "path": {"about": "Energies here are r²SCAN's with the quicker settings, over form A, which is the lowest with the final ones. These hops can be repeated without end, and each round advances the guest by 3.09 Å along [0 1 0] on average.", "forms": {"A": {"energy, eV": 0.0, "form": "The guest is on a site of Rh, 0.26 Å from its centre. Empty site: Rh (4.3 Å from the guest)."}, "B": {"energy, eV": 0.01, "form": "The guest is on a site of Rh, 0.21 Å from its centre. Empty site: Rh (4.1 Å from the guest)."}, "C": {"energy, eV": 0.54, "form": "The guest is on a site of Rh, 0.46 Å from its centre. Empty site: Rh (2.4 Å from the guest)."}, "D": {"energy, eV": 0.76, "form": "The guest is on a site of Rh, 0.14 Å from its centre. Empty site: Rh (3.1 Å from the guest)."}}, "hops": [{"from": "B", "to": "C", "in which": "an atom of Rh moves 3.14 Å", "top, eV": 2.77}, {"from": "C", "to": "B", "in which": "an atom of Rh moves 3.14 Å", "top, eV": 2.77}, {"from": "B", "to": "D", "in which": "an atom of Rh moves 2.81 Å", "top, eV": 2.92}, {"from": "D", "to": "D", "in which": "the guest moves 3.05 Å", "top, eV": 1.85}, {"from": "D", "to": "B", "in which": "an atom of Rh moves 2.81 Å", "top, eV": 2.92}]}, "notes_on_the_results": {"doubts": ["In r²SCAN the guest and a vacancy on the Rh sites still attract by 0.23 eV when 4.48 Å apart. If that comes from the cell's size, that site's solution, binding and activation energies are off by up to as much.", "A host atom's hop limits the path, and atoms can take wrong sites well under its top. Cycles with two host atoms on wrong sites weren't tried, so the barrier is an upper bound."]}, "run_times": ["r²SCAN relaxation of the perfect supercell, in our DFT code (96 atoms): 36 s on 16 vCPUs (AMD EPYC).", "r²SCAN single points at the full cutoff, on the fine mesh with a search for lower electronic states, and on the coarse mesh, in our DFT code, 11 runs (95 to 96 atoms): 25 to 65 s each on one H100.", "single points in PBEsol, RPBE, optB86b-vdW, in our DFT code, 4 runs (95 to 96 atoms): 8 to 33 s each on one H100.", "relaxations of a reference crystal or molecule in each functional, in our DFT code, 8 runs (1 to 8 atoms): 6 to 69 s each on 8 vCPUs (AMD EPYC).", "a search for forms and paths with the learned potential PET-OMat-S 1.0, which only proposes structures (95 atoms): 500 s on 8 vCPUs (Intel Xeon).", "a stretch of the search for the lowest path, which is many r²SCAN relaxations and elastic bands, in our DFT code (95 atoms): 838 s on one H100.", "a search for single sites' forms with the learned potential PET-OMat-S 1.0, which only proposes structures, 2 runs (95 to 96 atoms): 56 to 259 s each on 4 vCPUs (AMD EPYC).", "r²SCAN relaxations of one site, in our DFT code, 2 runs (95 to 96 atoms): 59 to 76 s each on 8 vCPUs (AMD EPYC, AMD EPYC 9755)."]}